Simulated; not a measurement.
{"formula": "ScZrPt2", "space_group": "Amm2", "property": "optical response and colour of a metal", "method": {"name": "r²SCAN", "program": "dft", "known_error": "In our tests on 21 metals, its reflectance near 633 nm missed the measured one by 4 percentage points in the median, but by 19 to 28 in copper, TiN and AuAl₂, and in an earlier test by 38 in VN."}, "notes": ["The spectrum is that of independent particles, without local fields or spin–orbit coupling. The free electrons' damping isn't calculated, but taken as 0.1 eV. The transitions between bands are smeared by 0.1 eV, and their lifetimes, which would smooth peaks and dips, are left out.", "A reflectance is a flat surface's at normal incidence, and the colour is that of its mirror reflection in daylight. They and ε are means over polarisations. The film is free-standing and has that mean ε, and the sunlight is AM1.5G. The sphere is far smaller than the wavelength, and a value for a range is a mean over photon energy. The dip is the lowest clear local minimum from 390 to 750 nm, and its place is only rough.", "The lowest plasmon is taken as the first energy at which ε₁ rises through zero with an ε₂ under 2, or under 5 if that zero is sharp. The strongest peak of energy loss can lie far higher. Over 8 eV ε₁ often grazes zero, so the plasmon can be many eV wide, and another zero could have counted. Its energy hasn't been tested against measurement."], "values": {"unscreened_plasma_energy_of_free_electrons_eV": 4.1, "least_unscreened_plasma_energy_over_polarisations_eV": 3.59, "polarisation_of_plasmon_and_onset": "along b", "lowest_plasmon_eV": 12.88, "interband_onset_eV": null, "reflectance_percent": {"450 nm": 52, "550 nm": 48, "633 nm": 48, "650 nm": 48}, "permittivity_at_633_nm": {"ε1": 1.4, "ε2": 15}, "dip_in_reflectance": {"wavelength_nm": 620, "reflectance_percent": 47}, "interband_ε2": {"0.5 eV": 76, "0.75 eV": 68, "1 eV": 36, "1.25 eV": 28, "1.5 eV": 17, "2 eV": 15, "3 eV": 13, "5 eV": 9.8}, "colour_CIELAB": {"L*": 75, "a*": 0, "b*": -3, "C*": 3}, "sunlight_absorbed_by_an_opaque_piece_percent": 42, "daylight_through_a_10_nm_film_percent": 27, "width_of_hyperbolic_range_eV": 0.0, "absorption_of_a_small_sphere_in_water_um2_per_um3": {"400 to 700 nm": 15, "700 to 1350 nm": 6.4}, "mean_interband_ε2_from_800_to_2500_nm": 44}, "structure": {"cell": {"a": 4.33, "b": 3.419, "c": 10.18}, "sites": [["Sc", "2a", 0, 0, 0], ["Zr", "2b", 0.5, 0, 0.2828], ["Pt", "2a", 0, 0, 0.7327], ["Pt", "2b", 0.5, 0, 0.5501]], "relaxed_in": "r²SCAN", "starting_structure": "a calculated one from the Alexandria database"}, "ground_state": {"method": "r²SCAN", "program": "dft", "energy_above_hull_meV_per_atom": 21, "magnetic_order": "none"}, "notes_on_the_results": {"notes": ["The free electrons' plasma energy is 4.10 eV (4.2 along a, 4.5 along b and 3.6 along c). The plasmon is given for light polarised along b, where the crystal conducts best. That polarisation's ε₁ first rises through zero at 3.32 eV, but with an ε₂ of 9.1 that is too damped to count as a plasmon. The lowest zero that is sharp, or has little loss, is the plasmon at 12.88 eV.", "Up to 8 eV, the mean ε₂ of the transitions between bands has a local peak of 78 at 0.6 eV. For light polarised along b, the ε₂ of the transitions between bands is already over 1 at 0.3 eV, the lowest energy that is looked at, so no onset is given. A clear window, in which it stays under 1 just above the plasmon, is looked for only where the plasmon lies under 5 eV.", "At 633 nm, by axis, ε is 4.4 + 12i along a, −6.7 + 19i along b and 6.3 + 14i along c. Depending on the polarisation, it reflects 40% along a, 61% along b and 42% along c, a contrast of 20 points by the unrounded values.", "The absorption of a small sphere of it in water has no strong, clear peak between 0.5 and 5 eV, but rises to 49 μm² per μm³ by 5 eV. The sphere's plasmon needs ε₁ near −3.5 and a small ε₂.", "From 1.68 eV to 3.31 eV, ε₁ is negative for one polarisation and positive for another, and that is the widest of several such stretches. But to count as hyperbolic it has to be larger in size than ε₂ in both, and no such range is 0.05 eV wide. Within that stretch it comes nearest at 1.88 eV, where ε is 2.8 + 12i along a, −7.5 + 20i along b and 5.0 + 13i along c."]}, "run_times": {"this_property": ["r²SCAN single point with independent-particle optics (4 atoms, 756 k-points, 378-point k-mesh for the optics, 74 bands, k·p interpolation between the k-points): 51 s on 4 vCPUs (AMD EPYC)."]}}